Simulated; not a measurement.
{"formula": "RhNbO4", "space_group": "P2/c", "property": "lattice thermal conductivity", "of": {"temperature_K": 600}, "method": {"name": "the phonons' Boltzmann equation with three-phonon, four-phonon and isotope scattering, and wave-like tunnelling between branches, on forces from r²SCAN", "program": "The DFT code, phono3py 4.13 and FourPhonon 1.3, with our own scripts for the force constants", "known_error": "In our test of r²SCAN near 300 K on 44 crystals that are bonded in three dimensions, it lay typically 13% above single crystals' measured values and 50% above polycrystals', and one in ten was off by a factor of 2."}, "notes": ["The crystal is taken as perfectly ordered, and any mixing of its elements on one kind of site, as in a solid solution, would usually lower the conductivity, and greatly if their masses differ widely.", "The conductivity is a mean over directions, for the perfect lattice as it is at 0 K, whether or not that survives to this temperature.", "The force constants were fitted to the forces in 118 randomly displaced supercells, with Born charges found by perturbation theory with r²SCAN.", "The strongest bonds set the cubic forces' share, which says little of a loosely held atom.", "The carriers' medians are weighted by the heat that each mode carries, and that of the free path needn't be the product of the other two. These medians follow whichever modes still carry the heat, so more scattering can raise them.", "Branches are counted from the lowest at each wavevector.", "The phonons' mesh has 891 wavevectors, and a listed mode's share of the heat is that of all its equivalent wavevectors together. The modes nearest Γ also stand for the longer waves that the mesh misses, so their shares, and those of the lowest frequencies, depend on the mesh.", "Tunnelling between branches is in the conductivity, and is left out of the shares of the heat and of the medians.", "Wavevectors q are in the reciprocal axes of the conventional cell."], "caution": "The crystal's structure or ground state is in some doubt; see the notes after the results.", "structure": {"cell": {"a": 4.539, "b": 5.695, "c": 5.111, "beta": 90.96}, "sites": [["Rh", "2e", 0, 0.1445, 0.25], ["Nb", "2f", 0.5, 0.6684, 0.25], ["O", "4g", 0.2337, 0.1171, 0.9175], ["O", "4g", 0.2729, 0.3894, 0.4232]], "relaxed_in": "r²SCAN", "starting_structure": "a calculated one from the Alexandria database"}, "values": {"conductivity_W_per_m_K": 6.6, "conductivity_by_axis_W_per_m_K": {"a": 5.7, "b": 5.1, "c": 8.9}, "principal_conductivities_W_per_m_K": [5.1, 5.5, 9.1], "isotopically_pure_conductivity_W_per_m_K": 6.6, "conductivity_in_100_nm_grains_W_per_m_K": 4.9, "conductivity_by_axis_within_one_100_nm_grain_W_per_m_K": {"a": 4.2, "b": 3.9, "c": 6.5}, "frequency_below_which_heat_is_carried_in_100_nm_grains_cm-1": {"50%": 106, "90%": 294}, "percent_of_heat_by_the_lowest_three_branches_in_100_nm_grains": 64, "lattice_thermal_diffusivity_mm2_per_s": 1.9, "isochoric_heat_capacity_MJ_per_m3_K": 3.46, "heat_carriers": {"median_free_path_nm": 22, "median_speed_km_per_s": 3.5, "median_lifetime_ps": 5.2, "percent_of_heat_capacity_that_carries_half_the_heat": 0.77}, "frequency_below_which_heat_is_carried_cm-1": {"50%": 79, "90%": 248}, "percent_of_heat_by_frequency_cm-1": {"0 to 50": 27, "50 to 100": 34, "100 to 150": 15, "150 to 200": 9, "200 to 250": 5, "250 to 300": 3, "300 to 350": 2, "over 350": 5}, "percent_of_heat_by_branch": {"1": 26, "2": 22, "3": 25, "4": 4, "5": 4, "6": 2, "7 to 36": 17}, "modes_that_carry_the_most_heat": [{"branch": 3, "at": "q = (0, 0, 1/9)", "equivalent_wavevectors": 2, "frequency_cm-1": 57, "speed_km_per_s": 7.9, "lifetime_ps": 22, "percent_of_heat": 3.4}, {"branch": 3, "at": "q = (1/11, 0, 0)", "equivalent_wavevectors": 2, "frequency_cm-1": 41, "speed_km_per_s": 6.2, "lifetime_ps": 34, "percent_of_heat": 2.8}, {"branch": 1, "at": "q = (1/11, 1/9, 0)", "equivalent_wavevectors": 4, "frequency_cm-1": 26, "speed_km_per_s": 2.8, "lifetime_ps": 76, "percent_of_heat": 2.2}, {"branch": 3, "at": "q = (0, 1/9, 0)", "equivalent_wavevectors": 2, "frequency_cm-1": 47, "speed_km_per_s": 7.2, "lifetime_ps": 21, "percent_of_heat": 2.2}, {"branch": 2, "at": "q = (1/11, 1/9, 0)", "equivalent_wavevectors": 4, "frequency_cm-1": 34, "speed_km_per_s": 4.4, "lifetime_ps": 30, "percent_of_heat": 2.1}, {"branch": 3, "at": "q = (0, 1/9, 1/9)", "equivalent_wavevectors": 4, "frequency_cm-1": 72, "speed_km_per_s": 7.2, "lifetime_ps": 11, "percent_of_heat": 2.1}, {"branch": 1, "at": "q = (0, 0, 1/9)", "equivalent_wavevectors": 2, "frequency_cm-1": 27, "speed_km_per_s": 3.8, "lifetime_ps": 60, "percent_of_heat": 2.1}, {"branch": 1, "at": "q = (1/11, 0, 0)", "equivalent_wavevectors": 2, "frequency_cm-1": 24, "speed_km_per_s": 3.9, "lifetime_ps": 58, "percent_of_heat": 1.9}], "heat_capacity_weighted_anharmonic_linewidth_percent_of_frequency": 3.4, "cubic_forces_at_classical_thermal_displacements_percent_of_harmonic": 20, "four_phonon_percent_of_heat_carrying_phonons_scattering": 9, "tunnelling_percent_of_conductivity": 10}, "ground_state": {"method": "r²SCAN", "program": "dft", "energy_above_hull_meV_per_atom": 32, "magnetic_order": "none"}, "notes_on_the_results": {"notes": ["The direction of the lowest principal value lies along b.", "The conductivity would be 9% higher without four-phonon scattering, and unchanged in the relaxation-time approximation.", "Our own correction for the longest sound waves, which phono3py's mesh samples poorly, gives 12% of the conductivity.", "The grains' walls are taken to scatter every phonon. The conductivity in grains includes 0.68 W/(m K) of tunnelling, which was calculated again with the walls' scattering added to the modes' widths. The values by axis within one grain include tunnelling.", "Tunnelling isn't calculated again for the mean values without four-phonon scattering and with one isotope of each element, but is held at 0.68 W/(m K).", "By the fitted force constants, the lowest optical mode at Γ is 129 cm⁻¹, moving the atoms mostly along a, with 89% of its kinetic energy on Nb; and the lowest mode of the waves that double the cell, at q = (0, 1/2, 0), is 67 cm⁻¹, moving the atoms mostly along a, with 60% of its kinetic energy on Nb, 29% on Rh and 11% on O. A mode can be low because its atoms are heavy, so these shares needn't show which atom is held most loosely.", "A separate calculation of its harmonic spectrum, by frozen waves, found no imaginary mode at its own wavevectors.", "The remaining notes are on the crystal's structure and ground state.", "The crystal lies 32 meV per atom above another structure of this formula, one from our own calculations in space group P-42_1m.", "In our tests on compounds of Rh, Ir, Pd, Pt or Au with oxygen or a halogen, so narrow a gap in r²SCAN was typically 45 to 65% narrower than HSE06's, which may itself be too wide."]}, "run_times": {"this_property": ["Drawing of randomly displaced supercells: 1 s on 4 vCPUs (Intel Xeon).", "r²SCAN single point, 98 runs: from 9 s (36 atoms, 24 k-points) to 49 s (60 atoms, 3×3×3 k-mesh) on 16 vCPUs (Intel Xeon), summing to 30 min.", "r²SCAN single point, 24 runs (36 atoms): from 27 s to 37 s (both of those: 18 k-points) on 4 vCPUs (Intel Xeon), summing to 13 min.", "r²SCAN DFPT permittivity and Born charges with their ground state (12 atoms, 160 k-points, further k-points of its own for the field's response): 34 s on 16 vCPUs (Intel Xeon).", "phono3py and FourPhonon, phonon Boltzmann transport with three-phonon scattering and randomly sampled four-phonon processes, after a fit of force constants to given forces (12 atoms, 891 three-phonon q-points): 11 min on 16 vCPUs (AMD EPYC).", "Together these used 12 vCPU-hours."]}}